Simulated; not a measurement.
{"formula": "Sr8V6O19", "space_group": "C2", "property": "dielectric response", "method": {"name": "r²SCAN+U (U = 1 eV on V) finite displacements for the vibrations and the Born charges, by forces and Berry phases, and HSE06 perturbation theory for the electronic permittivity, at 0 K, in its magnetic order and averaged over that order's domains", "program": "dft", "known_error": "In our tests of this method on magnetic insulators in which HSE06 gave a value, most of them with a U, the electronic permittivity was typically 5% from the measured one (12 crystals, whose mean errors reached 10%), and the static one typically 7% (15, many measured at room temperature, whose mean errors reached 21%)."}, "notes": ["Perturbation theory here doesn't take r²SCAN with spin, so the electronic permittivity is HSE06's, on the same structure.", "The indices and the reflectance, at normal incidence, hold well below the gap and above the vibrations, and the polarisability is by Clausius and Mossotti's relation. A single permittivity is a mean over directions, and the single index and the reflectance follow from the mean electronic permittivity. The principal indices are listed lowest first, and the birefringence is their spread.", "Tensors have x along a and y in the plane of a and b, and a Born tensor is that of the atom at its site's listed position, with a row for each direction of the field. An element's sites are numbered in the structure's order.", "The listed frequencies are harmonic, at Γ and transverse, with each degenerate set given once. Stability away from Γ wasn't calculated.", "The static permittivity is for a cell that keeps its shape, so it leaves out any part from a piezoelectric strain.", "The remaining notes are on the crystal's structure and ground state.", "In our tests on oxides, the gap in r²SCAN with a U missed measured ones by 0.5 eV on average, and was about as often too wide as too narrow.", "r²SCAN+U can choose the wrong magnetic order, or give one to a crystal that really has none.", "With a U, an order of the d orbitals can distort a crystal far more than it really does."], "caution": "Some of these results are doubtful; see the notes after them.", "values": {"static_permittivity": 23.6, "electronic_permittivity": 4.9, "ionic_permittivity": 18.7, "refractive_index": 2.21, "principal_refractive_indices": [2.19, 2.197, 2.253], "birefringence": 0.063, "reflectance_below_the_gap": 0.143, "electronic_polarisability_Å3_per_formula_unit": 57.0, "static_permittivity_tensor": [[26.7, 0, -3.8], [0, 17.2, 0], [-3.8, 0, 26.9]], "electronic_permittivity_tensor": [[4.95, 0, 0.12], [0, 4.79, 0], [0.12, 0, 4.95]], "born_charges_e": [{"site": "Sr1", "mean": 2.39, "tensor": [[2.64, 0, -0.09], [0, 2.09, 0], [0.15, 0, 2.44]]}, {"site": "Sr2", "mean": 2.77, "tensor": [[2.49, 0, -0.07], [0, 3.52, 0], [0.1, 0, 2.29]]}, {"site": "Sr3", "mean": 2.74, "tensor": [[2.3, 0, 0.06], [0, 3.53, 0], [0.01, 0, 2.39]]}, {"site": "Sr4", "mean": 2.31, "tensor": [[2.46, 0, 0.1], [0, 2.15, 0], [-0.09, 0, 2.33]]}, {"site": "Sr5", "mean": 2.76, "tensor": [[2.4, 0, 0.02], [0, 3.58, 0], [0.07, 0, 2.31]]}, {"site": "Sr6", "mean": 2.31, "tensor": [[2.33, 0, -0.09], [0, 2.15, 0], [0.1, 0, 2.46]]}, {"site": "Sr7", "mean": 2.39, "tensor": [[2.44, 0, 0.14], [0, 2.08, 0], [-0.09, 0, 2.64]]}, {"site": "Sr8", "mean": 2.75, "tensor": [[2.32, 0, 0.11], [0, 3.38, 0], [-0.07, 0, 2.53]]}, {"site": "V1", "mean": 3.59, "tensor": [[3.57, 0, -1.51], [0, 3.67, 0], [-1.5, 0, 3.54]]}, {"site": "V2", "mean": 5.56, "tensor": [[5.55, 0, 0.07], [0, 5.56, 0], [0.07, 0, 5.56]]}, {"site": "V3", "mean": 6.66, "tensor": [[7.62, 0, 1.29], [0, 4.67, 0], [1.3, 0, 7.68]]}, {"site": "V4", "mean": 2.89, "tensor": [[2.52, 0, -1.89], [0, 3.69, 0], [-1.87, 0, 2.47]]}, {"site": "V5", "mean": 5.44, "tensor": [[6.78, 0, 0.11], [0, 2.77, 0], [0.13, 0, 6.76]]}, {"site": "V6", "mean": 4.1, "tensor": [[5.15, 0, 0.09], [0, 2.03, 0], [0.09, 0, 5.13]]}, {"site": "O1", "mean": -3.07, "tensor": [[-1.99, 0, 0.2], [0, -5.25, 0], [0.19, 0, -1.97]]}, {"site": "O2", "mean": -1.95, "tensor": [[-1.85, 0, 0.17], [0, -2.16, 0], [0.17, 0, -1.85]]}, {"site": "O3", "mean": -2.77, "tensor": [[-1.84, 0, -0.08], [0, -4.62, 0], [-0.08, 0, -1.84]]}, {"site": "O4", "mean": -2.78, "tensor": [[-1.86, 0, -0.13], [0, -4.63, 0], [-0.13, 0, -1.84]]}, {"site": "O5", "mean": -2.86, "tensor": [[-1.74, 0, 0.19], [0, -5.06, 0], [0.18, 0, -1.77]]}, {"site": "O6", "mean": -2.54, "tensor": [[-1.72, 0, 0.1], [0, -4.16, 0], [0.11, 0, -1.73]]}, {"site": "O7", "mean": -1.62, "tensor": [[-1.46, 0, 0.03], [0, -1.93, 0], [0.03, 0, -1.46]]}, {"site": "O8", "mean": -2.49, "tensor": [[-3.05, -0.44, -1.16], [-0.31, -1.36, -0.31], [-1.16, -0.45, -3.05]]}, {"site": "O9", "mean": -2.72, "tensor": [[-3.24, 0.24, -1.28], [0.11, -1.63, 0.12], [-1.27, 0.24, -3.27]]}, {"site": "O10", "mean": -2.52, "tensor": [[-3.17, 0.16, -1.48], [1.02, -1.2, 1.03], [-1.48, 0.16, -3.19]]}, {"site": "O11", "mean": -2.46, "tensor": [[-3.13, 0.24, 1.45], [0.57, -1.16, -0.57], [1.45, -0.24, -3.1]]}, {"site": "O12", "mean": -2.7, "tensor": [[-3.3, -0.11, 1.57], [-0.17, -1.51, 0.18], [1.56, 0.12, -3.27]]}, {"site": "O13", "mean": -2.66, "tensor": [[-3.16, 0.06, 1.5], [0.05, -1.67, -0.05], [1.48, -0.08, -3.14]]}], "infrared_active_frequencies_cm-1": [71, 75, 79, 82, 89, 92, 104, 108, 110, 114, 115, 117, 127, 128, 128, 132, 133, 136, 139, 145, 147, 148, 154, 154, 154, 156, 159, 163, 163, 168, 170, 172, 176, 180, 196, 204, 209, 216, 217, 225, 233, 241, 253, 254, 255, 257, 260, 266, 268, 272, 287, 299, 300, 308, 313, 328, 329, 344, 345, 348, 351, 362, 369, 378, 385, 393, 396, 398, 404, 414, 424, 427, 428, 443, 459, 465, 473, 497, 510, 531, 543, 558, 564, 567, 569, 578, 578, 592, 613, 621, 660, 676, 703, 726, 765, 875], "permittivity_that_each_adds": [0.16, 0.0, 0.08, 0.06, 0.07, 0.13, 0.01, 0.23, 0.23, 0.09, 0.03, 0.0, 0.0, 0.03, 0.21, 0.02, 0.17, 0.55, 0.0, 0.07, 0.01, 0.02, 0.14, 0.02, 0.0, 0.1, 0.0, 2.21, 2.25, 0.03, 1.11, 0.12, 0.33, 0.11, 0.13, 0.11, 0.02, 0.05, 0.2, 0.12, 0.01, 0.01, 0.22, 0.03, 1.24, 0.25, 0.5, 0.54, 0.22, 0.08, 0.0, 0.01, 0.24, 0.01, 0.57, 0.68, 0.36, 0.19, 0.01, 0.5, 0.13, 0.38, 0.0, 0.93, 0.01, 0.01, 0.01, 0.05, 0.05, 0.14, 0.17, 0.0, 0.02, 0.0, 0.02, 0.01, 0.0, 0.27, 0.11, 0.1, 0.07, 0.33, 0.08, 0.04, 0.21, 0.0, 0.18, 0.14, 0.02, 0.28, 0.0, 0.01, 0.04, 0.0, 0.01, 0.01], "other_optical_frequencies_cm-1": [], "highest_polar_longitudinal_frequency_cm-1": 879}, "structure": {"cell": {"a": 5.508, "b": 27.865, "c": 5.508, "beta": 90.47}, "sites": [["Sr", "2a", 0, 0, 0], ["Sr", "2a", 0, 0.1324, 0], ["Sr", "2a", 0, 0.7281, 0], ["Sr", "2a", 0, 0.8626, 0], ["Sr", "2b", 0, 0.229, 0.5], ["Sr", "2b", 0, 0.3627, 0.5], ["Sr", "2b", 0, 0.4995, 0.5], ["Sr", "2b", 0, 0.6303, 0.5], ["V", "2a", 0, 0.2924, 0], ["V", "2a", 0, 0.4273, 0], ["V", "2a", 0, 0.57, 0], ["V", "2b", 0, 0.0729, 0.5], ["V", "2b", 0, 0.7849, 0.5], ["V", "2b", 0, 0.9385, 0.5], ["O", "2a", 0, 0.2222, 0], ["O", "2a", 0, 0.3623, 0], ["O", "2a", 0, 0.4928, 0], ["O", "2a", 0, 0.64, 0], ["O", "2b", 0, 0.1413, 0.5], ["O", "2b", 0, 0.7193, 0.5], ["O", "2b", 0, 0.9994, 0.5], ["O", "4c", 0.2314, 0.7977, 0.7304], ["O", "4c", 0.2394, 0.5674, 0.2387], ["O", "4c", 0.2404, 0.9246, 0.7403], ["O", "4c", 0.2405, 0.9245, 0.2597], ["O", "4c", 0.247, 0.7938, 0.2519], ["O", "4c", 0.2483, 0.0669, 0.2524]], "relaxed_in": "r²SCAN+U (U = 1 eV on V)", "starting_structure": "a calculated one from the Materials Project"}, "ground_state": {"method": "r²SCAN+U", "program": "dft", "energy_above_hull_meV_per_atom": 6, "magnetic_order": "ferrimagnetic"}, "notes_on_the_results": {"notes": ["Of the 18.7 that the ions add to the mean permittivity, 2.25 comes from the vibration at 163 cm⁻¹ (kinetic energy 41% O, 38% Sr and 21% V) and 2.21 from that at 163 cm⁻¹ (42% O, 36% Sr and 22% V). The lowest vibration that adds 0.1 or more is at 71 cm⁻¹ (54% Sr, 29% O and 17% V), and adds 0.16. The polar vibrations' mean frequency, weighted by what each adds and taken over inverse squares, is 188 cm⁻¹.", "The lowest optical vibration's kinetic energy is 54% Sr, 29% O and 17% V, and the highest one's 81% O and 19% V.", "Where the gap without exact exchange is narrow or closed, as it is here, HSE06's electronic permittivity can be far off.", "For comparison, the crystal was relaxed again and calculated wholly in PBEsol, with a U of 2.4 eV on V. Its volume there is 1.6% smaller. Its gap on the k-mesh is then 0.28 eV. That gives a mean electronic permittivity of 7.65 and a static one of 27.4, with the lowest vibration at 60 cm⁻¹. That relaxation, and any run in PBEsol with phonons or Berry phases, count in this record's times, but not in its values.", "The remaining notes are on the crystal's structure and ground state.", "The crystal's relaxation began in space group Amm2 with 33 atoms in the primitive cell, and didn't keep that symmetry."]}, "run_times": {"this_property": ["r²SCAN+U finite-difference Γ-point phonons with their ground state (33 atoms, 112 k-points, spin-polarised): 7.6 min on one H100 GPU.", "r²SCAN+U single point with Berry-phase polarisation, 199 runs (33 atoms, 147 k-points, spin-polarised): 2.5 to 7.9 min each on 16 vCPUs (Intel Xeon), summing to 13 h.", "HSE06 single point (33 atoms, 24 k-points, spin-polarised): 86 min on 16 vCPUs (Intel Xeon).", "HSE06 DFPT permittivity and Born charges with their ground state (33 atoms, 24 k-points, further k-points of its own for the field's response, spin-polarised): 50 min on 32 vCPUs (Intel Xeon).", "PBEsol+U single point, 2 runs (33 atoms, 24 k-points, spin-polarised): 74 to 87 s each on 4 vCPUs (Intel Xeon).", "PBEsol+U single point (33 atoms, 120 k-points, spin-polarised): 2.1 min on 16 vCPUs (Intel Xeon).", "PBEsol+U search for the lowest filling of the orbitals (33 atoms, 9 k-points, spin-polarised, light settings): 6.0 min on 4 vCPUs (Intel Xeon 6975P-C).", "PBEsol+U relaxation, 2 runs (33 atoms, spin-polarised): 5 s (100 k-points, 2 steps) and 9 s (48 k-points, 11 steps) on one H100 GPU.", "PBEsol+U single point with band energies (33 atoms, 100 k-points, bands at 142 k-points, spin-polarised): 1.9 min on 16 vCPUs (AMD EPYC).", "PBEsol+U single point with band energies (33 atoms, 100 k-points, bands at 70 k-points, spin-polarised): 6 s on one H100 GPU.", "PBEsol+U DFPT Γ-point phonons, permittivity and Born charges with their ground state (33 atoms, 100 k-points, further k-points of its own for the field's response, spin-polarised): 55 min on 16 vCPUs (Intel Xeon).", "Together these used 281 vCPU-hours and 7.9 min of an H100."]}}